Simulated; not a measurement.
{"property": "binding of a point defect to a dislocation", "host": "Si", "host_structure": "diamond-cubic", "dislocation": "90° Shockley partial", "burgers_vector": "1/6⟨112⟩, 2.22 Å long", "line": "⟨110⟩", "glide_plane": "{111}", "form": "glide set, with the single-period reconstruction, which in r²SCAN lies 0.06 eV/Å above the lowest form found", "defect": "interstitial W", "series": ["Interstitials at the 90° Shockley partial (single period) in Si, by defect", "Interstitial W at the dislocations of Si, by dislocation", "Interstitial W at the 90° Shockley partial (single period) in diamond-cubic elements, by host"], "definition": "The defect's energy in the perfect crystal less that at its best place found at the core, each over the same cell without it, so that a positive value means attraction. The defect is defined by the atoms added and removed, and may take any shape. The main value has the Fermi level at the middle of each method's own gap, and on each side the charge that HSE06 makes stable there, among those found. The cores' own bands keep their filling.", "cell": "A periodic cell of 576 atoms, 15.4 Å long along the line, has two straight dislocations of opposite sign, joined by a ribbon of intrinsic stacking fault. Each lies 19 Å from the nearest other, and the cell was strained to cancel its mean stress, except along the line. One dislocation takes the defect.", "method": "Plane-wave PAW DFT in our DFT code, at 0 K, with no vibrations or spin–orbit coupling. Every run has a cutoff of 330 eV (the middle of its fade, and below the program's default for many elements) and Gaussian smearing of 0.01 eV. r²SCAN relaxed the structures, at its own lattice. The values in HSE06 and a dielectric-dependent r²SCAN hybrid (8.5% exact exchange, which is 1/ε∞ in r²SCAN) are single points on those. Each supercell's energy follows our DFT code's search for lower electronic states, magnetic ones included. The reference is a perfect supercell of 576 atoms with the same length along the line. Forces are under 0.02 eV/Å, at the k-point (¼, ¼, ¼). Charged cells have Kumagai and Oba's correction, with r²SCAN's static permittivity (a mean of 11.7), and the two cells are aligned by the potential at the atoms farthest from the cores. A charge counts only where our own test finds its carriers bound to the defect, and not spread through the cell or along a core. A carrier that only a hybrid's own relaxation would trap is missed.", "search": "At the core the learned potential PET-MAD made 96 relaxations, from unlike hollows and other places and from random leaps. At each charge of the main search another learned potential relaxed 76 starts. In 216 more in all, the interstitial had changed places with a near atom. DFT relaxed 13 structures: the lowest of those, and at other charges its own lowest. The perfect crystal was searched likewise, with 3 in DFT.", "known_errors": "This kind of calculation missed its small check against measurements. In Si, r²SCAN binds neutral O 44% and neutral B 90% more strongly than measured, and neutral Au 53% more weakly, though measurements average over sites. A weaker check of sites, mostly against images of nitride alloys, passed with 9 of 10: in eight cases in GaN, AlN and diamond (four from one experiment) r²SCAN puts the solute on the observed side of the core, as its size alone would, and in GaN it picks the dislocation that gathers more Al, but not the one that gathers more Mg. Binding energies in other hosts, and the charge levels, are unchecked. In 15 repeats, a cell with 1.8 times the atoms changed r²SCAN's binding by 0.025 eV (3%) on average, and by up to 0.08 eV (20%) for a charged dopant in GaAs. In 5, a longer line changed it by 0.016 eV (1%) on average. In 29 random cases, two searches from different seeds, one twice as wide and neither with exchanges of atoms, gave main values within 0.05 eV in 25. For a vacancy and an interstitial in SiC they differed by 0.6 and 0.7 eV (19 and 66%). In 6 cases the energy at some charge differed by over 0.1 eV, so the other charges and the levels are less sure. On 67 bindings in 14 semiconductors, r²SCAN in VASP differed by 0.024 eV (2%) on average, and at most by 0.18 eV (43%), for Cu in InP. That leaves out five in which VASP ended in another spin state, and those in which it gave no value. In 58 tests of r²SCAN, PBEsol and RPBE on small cells, these settings gave forces within 0.5% of those at 600 eV with the default cores.", "charge": {"at_the_core": 0, "in_the_perfect_crystal": 0}, "binding_energy_eV": {"r²SCAN": 0.78, "HSE06": 0.87, "dielectric-dependent r²SCAN hybrid": 0.81}, "agreement": "All find attraction. They span 0.09 eV, or 11% of their mean size.", "by_charge": {"+2": {"r²SCAN at the core": "8 Si at 2.35–2.78 Å, 0.0 μB, but not stable while the clean core is neutral, so the core itself may hold these carriers", "r²SCAN in the perfect crystal": "10 Si at 2.44–2.82 Å, 0.0 μB, and metastable, as freeing carriers to a band gains 0.16 eV"}, "+1": {"r²SCAN at the core": "8 Si at 2.35–2.77 Å, 1.0 μB", "r²SCAN in the perfect crystal": "10 Si at 2.44–2.79 Å, 1.0 μB", "binding_eV": {"r²SCAN": 0.75, "HSE06": 0.81}}, "0": {"r²SCAN at the core": "8 Si at 2.35–2.80 Å, 0.0 μB", "r²SCAN in the perfect crystal": "10 Si at 2.44–2.75 Å, 0.0 μB", "binding_eV": {"r²SCAN": 0.78, "HSE06": 0.87}}, "−1": {"r²SCAN at the core": "8 Si at 2.35–2.76 Å, 1.0 μB", "r²SCAN in the perfect crystal": "not calculated"}, "−2": {"r²SCAN at the core": "leaves electrons in a band", "r²SCAN in the perfect crystal": "not calculated"}}, "charge_levels": {"about": "Transitions between the charges that count, in eV above the perfect crystal's valence edge, so with no shallow, hydrogen-like ones. HSE06 has only the charges that r²SCAN makes stable in or near its gap, at the core or in the crystal. The core's are given only within the window in which the clean core stays neutral, as judged by the clean array's bands and by opening a bond to trap two carriers.", "r²SCAN": {"crystal's_gap": 0.77, "in_the_perfect_crystal": {"+1/0": 0.12}, "window": [0.08, 0.59], "at_the_core": {"0/−1": 0.52}, "binding_eV_with_the_Fermi_level_at_the_window's_ends": [0.75, 0.85]}, "HSE06": {"crystal's_gap": 1.15, "in_the_perfect_crystal": {"+1/0": 0.37}, "window": [0.1, 0.98], "at_the_core": {"+1/0": 0.31, "0/−1": 0.79}, "binding_eV_with_the_Fermi_level_at_the_window's_ends": [0.81, 1.06]}}, "by_place": {"about": "r²SCAN's binding at each unlike place that it relaxed, with the charge +1 there and in the perfect crystal.", "columns": ["x from the core's middle (Å)", "y", "the clean site's volume (% over the crystal's)", "nearest atoms", "binding (eV)"], "rows": [[-0.6, -1.3, -1.7, "8 Si at 2.35–2.77 Å", 0.75], [0.2, 1.0, 2.1, "8 Si at 2.35–2.85 Å", 0.7], [-3.0, 1.2, 1.2, "9 Si at 2.35–2.83 Å", 0.26], [-1.6, 5.1, 3.5, "10 Si at 2.43–2.85 Å", 0.09], [-0.8, 1.9, 3.6, "8 Si at 2.34–2.86 Å", -0.09]]}, "structures_in_r²SCAN": {"about": "Of the main states. Atoms are given in Å from the guest, with z along the line, and at the core y normal to {111}. The crystal's nearest neighbours are 2.36 Å apart. An interstitial's clean site is the six nearest atoms of the clean cell. A Löwdin charge depends on its basis, and suits only a comparison of the two places.", "clean_core": {"period_ang": 3.85, "in_7.70_ang_of_line": {"rings_of_3_4_5_or_7_atoms": {"5": 2, "7": 6}, "atoms_without_their_four_usual_neighbours": {}}, "shortest_and_longest_bonds_ang": {"Si–Si": [2.31, 2.45]}, "least_and_greatest_bond_angle_deg": [97, 134]}, "at_the_core": {"ang_from_the_core's_middle": 1.0, "side": "away from the extra half-plane (stretched)", "clean_site's_Voronoi_volume_percent_over_the_crystal's": 2.1, "electron's_potential_energy_at_the_clean_site_over_the_far_atoms'_eV": -0.17, "nearest_atoms": "8 Si at 2.35–2.80 Å", "host_atoms_that_moved_over_0.3_bonds": 0, "Lowdin_charge_e": 0.09, "moment_added_to_the_cell_muB": 0.0, "atoms": ["W 0.00 0.00 0.00", "Si 1.06 -1.84 1.01", "Si -2.39 -0.56 0.14", "Si 0.42 2.44 0.38", "Si -0.82 -1.34 -1.99", "Si 2.04 -0.69 -1.37", "Si -2.01 1.78 0.26", "Si -1.22 -1.45 1.95", "Si 1.57 1.65 -1.64", "Si 1.66 1.65 2.33", "Si 2.05 -0.70 2.73", "Si 1.21 -1.64 -3.28"]}, "in_the_perfect_crystal": {"nearest_atoms": "10 Si at 2.44–2.75 Å", "host_atoms_that_moved_over_0.3_bonds": 0, "Lowdin_charge_e": 0.04, "moment_added_to_the_cell_muB": 0.0, "relaxation_volume_from_the_cell's_pressure_ang3": 2.5, "atoms": ["W 0.00 0.00 0.00", "Si 1.15 -0.81 1.99", "Si -2.30 -0.81 0.00", "Si 0.00 2.44 0.00", "Si 1.15 -0.81 -1.99", "Si 2.24 -1.59 0.00", "Si -1.12 -1.59 1.94", "Si -2.24 1.59 0.00", "Si 1.12 1.59 1.94", "Si -1.12 -1.59 -1.94", "Si 1.12 1.59 -1.94"]}}, "run_times": ["r²SCAN relaxation of the host alone in the dipole's cell, with a search for lower electronic states, in our DFT code (576 atoms): 340 s on 32 vCPUs (AMD EPYC).", "a search of a defect's sites and shapes, with the learned potential PET-MAD, 2 runs (576 atoms): 230 to 449 s each on 16 vCPUs (AMD EPYC, Intel Xeon).", "r²SCAN relaxation of the defect in the dipole's cell, with a search for lower electronic states, in our DFT code, 13 runs (577 atoms): 45 to 112 s each on one H100.", "relaxations with a learned potential, and not DFT, 16 runs (577 atoms): 4 to 21 s each on one shared H100.", "r²SCAN relaxation of the host after the guest has left, in the dipole's cell, with a search for lower electronic states, in our DFT code (576 atoms): 30 s on one H100.", "HSE06 single point of the defect in the dipole's cell, with a search for lower electronic states, in our DFT code, 4 runs (577 atoms): 57 to 67 s each on one H100.", "HSE06 single point of the host alone in the dipole's cell, with a search for lower electronic states, in our DFT code (576 atoms): 47 s on one H200.", "r²SCAN relaxation of carriers that the clean core traps, in the dipole's cell, with a search for lower electronic states, in our DFT code, 2 runs (576 atoms): 328 to 1,663 s each on 32 vCPUs (AMD EPYC).", "dielectric-dependent r²SCAN hybrid single point of the defect in the dipole's cell, with a search for lower electronic states, in our DFT code (577 atoms): 78 s on one H100.", "dielectric-dependent r²SCAN hybrid single point of the host alone in the dipole's cell, with a search for lower electronic states, in our DFT code (576 atoms): 59 s on one H200.", "r²SCAN relaxation of the host alone in the perfect supercell, with a search for lower electronic states, in our DFT code (576 atoms): 321 s on 32 vCPUs (AMD EPYC).", "r²SCAN relaxation of the defect in the perfect supercell, with a search for lower electronic states, in our DFT code, 3 runs (577 atoms): 751 to 1,953 s each on 32 vCPUs (AMD EPYC).", "HSE06 single point of the defect in the perfect supercell, with a search for lower electronic states, in our DFT code, 2 runs (577 atoms): 79 to 451 s each on one H200.", "HSE06 single point of the host alone in the perfect supercell, with a search for lower electronic states, in our DFT code (576 atoms): 47 s on one H100.", "HSE06 single point of the defect in the perfect supercell, with a search for lower electronic states, in our DFT code (577 atoms): 56 s on one H100.", "dielectric-dependent r²SCAN hybrid single point of the defect in the perfect supercell, with a search for lower electronic states, in our DFT code (577 atoms): 71 s on one H200.", "dielectric-dependent r²SCAN hybrid single point of the host alone in the perfect supercell, with a search for lower electronic states, in our DFT code (576 atoms): 56 s on one H200."]}